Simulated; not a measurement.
{"formula": "RbAgNpSe3", "space_group": "Cmcm", "property": "relaxed structure and formation energy", "method": {"name": "r²SCAN+rVV10", "program": "dft", "known_error": "On compounds of Pa to Cm in our tests, with or without rVV10, it missed over 50 measured formation enthalpies by 0.07 to 0.08 eV per atom and 147 volumes by 2.2% on average."}, "notes": ["A learned potential took the relaxation's first steps, and DFT finished it. No distortion of lower symmetry was looked for, except any that an order of spins or orbitals brings, so the crystal may be unstable against one.", "The hull is built from a list of measured and predicted phases of these elements, in the same method. Most of those were relaxed by a learned potential and then loosely by DFT, which in a few left the potential's cell as it was.", "In our tests the cohesive energies of 22 transition metals missed by 0.4 eV per atom on average, and a compound carries its elements' errors in proportion.", "In our tests the cohesive energies of Th to Cm missed by up to 1 eV per atom.", "A label such as Se1 counts that element's sites, in the structure's order.", "The formation energy is relative to bcc Rb, fcc Ag, α-Np and trigonal Se.", "Our list of phases has no other structure of this formula, so none was compared.", "A partly filled 5f shell has several states in r²SCAN, and a calculation can end in one that is up to 0.1 eV per atom above the lowest, with another gap and another ranking of the magnetic orders.", "The moments on neptunium are the spins alone, without the orbital moment, which opposes the spin and is usually as large or larger. The real moments on neptunium, and their order, may be quite different, or they may vanish.", "Neptunium has no stable isotope, so this crystal is radioactive.", "r²SCAN+rVV10 can choose the wrong magnetic order, or give one to a crystal that really has none."], "caution": "Some of these results are doubtful; see the notes after them.", "values": {"formation_energy_eV_per_atom": -1.324, "energy_above_hull_meV_per_atom": 0, "cohesive_energy_eV_per_atom": 4.16, "band_gap_eV": 0.82, "gap_is_direct": true, "least_direct_gap_eV": 0.82, "density_g_per_cm3": 6.55, "volume_Å3_per_atom": 28.21, "magnetic_order": "antiferromagnetic", "kind_of_order_is_decided_in_this_method": false, "net_moment_μB_per_formula_unit": 0.0, "dimensions_of_bonding": 3, "is_polar": false, "nearest_neighbours_Å": {"Ag–Se": 2.58, "Np–Se": 2.86, "Rb–Se": 3.42}, "neighbours": {"Rb": "8 Se (2 at 3.42, 2 at 3.61 and 4 at 3.62 Å)", "Ag": "4 Se (2 at 2.58 and 2 at 2.64 Å) [AgSe₄ tetrahedron, angles 106 to 122°]", "Np": "6 Se (4 at 2.86 and 2 at 2.87 Å) [NpSe₆ octahedron, angles 85 to 95°]", "Se1": "2 Ag at 2.64 Å, 2 Np at 2.87 Å and 2 Rb at 3.42 Å", "Se2": "1 Ag at 2.58 Å, 2 Np at 2.86 Å and 3 Rb (1 at 3.61 and 2 at 3.62 Å)"}, "shortest_distances_of_other_pairs_Å": {"Ag–Np": 3.49, "Rb–Ag": 3.78}, "lowest_mixture_of_other_formulas": [{"formula": "RbAg3Se2", "space_group": "C2/m", "share_of_atoms": 0.333, "formation_energy_eV_per_atom": -0.509, "structure_is_from": "the Materials Project"}, {"formula": "RbNpSe2", "space_group": "R-3m", "share_of_atoms": 0.333, "formation_energy_eV_per_atom": -1.794, "structure_is_from": "Alexandria"}, {"formula": "RbNp2Se6", "space_group": "Immm", "share_of_atoms": 0.25, "formation_energy_eV_per_atom": -1.401, "structure_is_by_analogy": true}, {"formula": "NpSe2", "space_group": "Pbcm", "share_of_atoms": 0.083, "formation_energy_eV_per_atom": -1.643, "structure_is_by_analogy": true}], "energy_above_that_mixture_meV_per_atom": -69}, "structure": {"cell": {"a": 4.228, "b": 14.816, "c": 10.81}, "sites": [["Rb", "4c", 0, 0.2538, 0.25], ["Ag", "4c", 0, 0.5421, 0.25], ["Np", "4a", 0, 0, 0], ["Se", "4c", 0, 0.9354, 0.25], ["Se", "8f", 0, 0.3731, 0.5411]], "relaxed_in": "r²SCAN+rVV10", "before_relaxation": {"source": "a calculated one from the Open Quantum Materials Database", "space_group": "Cmcm", "cell": {"a": 4.229, "b": 15.295, "c": 10.803}, "sites": [["Rb", "4c", 0, 0.2554, 0.25], ["Ag", "4c", 0, 0.544, 0.25], ["Np", "4a", 0, 0, 0], ["Se", "4c", 0, 0.9378, 0.25], ["Se", "8f", 0, 0.3766, 0.5372]]}}, "notes_on_the_results": {"notes": ["Through its 4 Se, Ag shares edges with 4 Np, and corners with 2 Ag (Ag–Se–Ag 106°). Through its 6 Se, Np shares edges with 4 Ag and 2 Np, and corners with 2 Np (Np–Se–Np 141°). That count leaves out Rb.", "The relaxed crystal is itself among the listed phases, one built by analogy with a form of RbAgUSe₃.", "The magnetic order is undecided, since the lowest states are too close to rank with confidence.", "Its gap is called direct or indirect in the zone of the magnetic cell, which is twice as large as the crystal's primitive cell and folds its bands. r²SCAN puts the filled 5f levels of neptunium too high and the empty ones too low, so the real gap may be much wider than r²SCAN's.", "Its bands and formation energy have no values with spin–orbit coupling, since the further runs for that didn't find the crystal's gap again, even without the coupling. In r²SCAN+rVV10 their gaps are 0.66 eV with it and none without it, on their own k-mesh."]}, "run_times": {"relaxation_and_ground_state": ["The learned potential PET-OMat, first guess at the structure, which DFT may not use (12 atoms): 11 s on 4 vCPUs (Intel Xeon).", "r²SCAN+rVV10 single point, 3 runs (12 atoms, 48 k-points, spin-polarised): from 7.0 min (light settings) to 10 min on 4 vCPUs (Intel Xeon), summing to 24 min.", "r²SCAN+rVV10 single point, 14 runs (spin-polarised): from 35 s (24 atoms, 24 k-points, light settings) to 8.7 min (12 atoms, 288 k-points) on 16 vCPUs, summing to 40 min.", "r²SCAN+rVV10 single point (24 atoms, 144 k-points, spin-polarised): 19 min on 32 vCPUs (Intel Xeon).", "r²SCAN+rVV10 relaxation, with its SCF unconverged (12 atoms, 81 k-points, spin-polarised): 91 s on 16 vCPUs (AMD EPYC).", "r²SCAN+rVV10 relaxation, 3 runs (spin-polarised): from 2.1 min (12 atoms, 120 k-points, 2 steps) to 13 min (24 atoms, 60 k-points, 6 steps) on 16 vCPUs, summing to 20 min.", "r²SCAN+rVV10 single point with band energies, with its SCF unconverged, 4 runs (24 atoms, 144 k-points, spin-polarised): from 10 min (bands at 65 k-points) to 24 min (bands at 37 k-points) on 16 vCPUs (Intel Xeon), summing to 71 min.", "r²SCAN+rVV10 single point with band energies, 2 runs (24 atoms, 144 k-points, spin-polarised): 23 min (bands at 65 k-points) and 27 min (bands at 37 k-points) on 32 vCPUs (Intel Xeon).", "r²SCAN+rVV10 single point with band energies (24 atoms, 20 k-points, bands at 14 k-points, spin-polarised): 11 min on 16 vCPUs (Intel Xeon).", "r²SCAN+rVV10+SOC single point with band energies (24 atoms, 20 k-points, bands at 14 k-points): 24 min on 16 vCPUs (Intel Xeon).", "Together these used 83 vCPU-hours."]}}